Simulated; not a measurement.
{"formula": "Na3AuH4", "space_group": "Pmn2_1", "property": "electric field gradients and quadrupole couplings", "method": {"name": "r²SCAN", "program": "dft", "known_error": "These runs use's own PAW data, which differ from the ground state's."}, "notes": ["The gradients are for atoms at rest. Vzz is the tensor's principal value of largest size. A coupling is the size of eQVzz/h, for the isotope's tabulated quadrupole moment Q (Stone, IAEA, INDC(NDS)-0833, 2021). A site's number counts its element's sites in the structure's order.", "Spin–orbit coupling is left out, which can move the gradients at and beside Au. In our tests it moved some heavy elements' by next to nothing, and Bi's in Bi₂Se₃ by over half.", "Our tests had no ²H.", "The remaining notes are on the crystal's structure and ground state.", "The gap in r²SCAN is typically 20 to 30% too narrow, by our tests."], "caution": "Some of these results are doubtful; see the notes after them.", "values": {"sites": {"Na1": {"Vzz_1e21_V_per_m2": -0.4, "asymmetry": 0.77, "isotope": "23Na", "quadrupole_coupling_size_MHz": 1.0, "highest_NQR_line_MHz": 0.548}, "Na2": {"Vzz_1e21_V_per_m2": 0.32, "asymmetry": 0.87, "isotope": "23Na", "quadrupole_coupling_size_MHz": 0.8, "highest_NQR_line_MHz": 0.447}, "Au": {"Vzz_1e21_V_per_m2": -8.79, "asymmetry": 0.89, "Vzz_axis": "along a", "isotope": "197Au", "quadrupole_coupling_size_MHz": 116, "highest_NQR_line_MHz": 65.3}, "H1": {"Vzz_1e21_V_per_m2": 0.6, "asymmetry": 0.01, "isotope": "2H", "quadrupole_coupling_size_MHz": 0.042, "highest_NQR_line_MHz": 0.031}, "H2": {"Vzz_1e21_V_per_m2": 0.64, "asymmetry": 0.14, "isotope": "2H", "quadrupole_coupling_size_MHz": 0.044, "highest_NQR_line_MHz": 0.035}, "H3": {"Vzz_1e21_V_per_m2": 0.8, "asymmetry": 0.04, "isotope": "2H", "quadrupole_coupling_size_MHz": 0.056, "highest_NQR_line_MHz": 0.042}}}, "structure": {"cell": {"a": 6.82, "b": 6.103, "c": 5.599}, "sites": [["Na", "2a", 0, 0.0955, 0], ["Na", "4b", 0.2411, 0.3334, 0.4936], ["Au", "2a", 0, 0.7921, 0.4804], ["H", "2a", 0, 0.0821, 0.4195], ["H", "2a", 0, 0.7799, 0.7979], ["H", "4b", 0.228, 0.6973, 0.3984]], "relaxed_in": "r²SCAN", "starting_structure": "a calculated one from the Alexandria database"}, "ground_state": {"method": "r²SCAN", "program": "dft", "energy_above_hull_meV_per_atom": 39, "magnetic_order": "none"}, "notes_on_the_results": {"notes": ["By Löwdin's projections in the DFT code, Au's d orbitals hold 9.70 electrons, and dxy + dx²−y² − (dxz + dyz)/2 − dz² is +0.05, with z along the axis of Vzz. These counts move charge from anions to cations, so they compare only between sites with like neighbours, and to about 0.03 electron. A positive imbalance makes Vzz more positive, but uneven p orbitals, which aren't counted, often outweigh it.", "The gradient at Au is less sure than the known error says. Those of linear gold(I) were 11 to 38% too small, and those of square-planar gold(III) up to 1.9 mm/s off, most of all where the measured one is near zero.", "Where the asymmetry is near 1, Vzz's sign and axis say little."]}, "run_times": {"this_property": ["r²SCAN single point with electric field gradients (16 atoms, 160 k-points): 36 s on 4 vCPUs (Intel Xeon).", "r²SCAN single point (16 atoms, 160 k-points): 28 s on 4 vCPUs (Intel Xeon).", "Together these used 4.3 vCPU-minutes."]}}